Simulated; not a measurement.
{"formula": "Pb4Ga4GeS12", "space_group": "P-42_1c", "property": "relaxed structure and ground state", "method": {"name": "r²SCAN-L", "program": "VASP 6.6.1", "in_general": "The crystal is relaxed with density functional theory in VASP, a plane-wave PAW code, using r²SCAN-L, a meta-GGA functional that takes the density's Laplacian in place of the orbitals' kinetic energy, with spin. DFT starts from a learned potential's guess (PET-MAD or PET-OMat) where that lies near the starting structure, and from the starting structure too where the guess goes far. A few collinear magnetic orders are tried wherever a moment survives, and the relaxation keeps the starting symmetry unless such an order lowers it. All this is at 0 K, for perfectly ordered crystals, without zero-point energy, spin–orbit coupling, a Hubbard U or long-range dispersion forces. VASP gives the energies, forces and stresses, and our own optimiser moves the atoms and the cell, with the stress corrected for the finite cutoff. With moments it converges badly in VASP at these settings. In our tests on 16 small magnets a tenth of its runs failed, and only four crystals had a result after four or more hours on 16 CPUs. Four elements that it doesn't take here converged in it to energies that seem too low by over 0.1 eV per atom, and a compound could do the same.", "caveats": ["Spin–orbit coupling, which is left out, may narrow this gap. In our tests on 186 insulators with lead, pooled over methods from PBE and r²SCAN to hybrids and G₀W₀, it took 0.3 eV off the gap in the median, and up to 1.4.", "In our tests this functional took one or more elements, which it isn't run on, to energies that seem too low by over 0.1 eV per atom. A compound could do the same."]}, "values": {"volume_Å3_per_atom": 24.13, "density_g_per_cm3": 5.13, "formation_energy_eV_per_atom": -0.724, "band_gap_eV": 2.5, "least_direct_gap_eV": 2.63, "magnetic_order": "none"}, "structure": {"cell": {"a": 12.803, "c": 6.183}, "sites": [["Pb", "8e", 0.0083, 0.3161, 0.4088], ["Ga", "8e", 0.1475, 0.7641, 0.9563], ["Ge", "2a", 0, 0, 0], ["S", "8e", 0.019, 0.6404, 0.9641], ["S", "8e", 0.0922, 0.0962, 0.2317], ["S", "8e", 0.1893, 0.7944, 0.3108]], "relaxed_in": "r²SCAN-L", "starting_structure": "a measured one from the Crystallography Open Database", "before_relaxation": {"space_group": "P-42_1c", "cell": {"a": 12.673, "c": 6.128}, "sites": [["Pb", "8e", 0.0106, 0.3139, 0.4118], ["Ga", "8e", 0.1482, 0.7645, 0.9509], ["Ge", "2a", 0, 0, 0], ["S", "8e", 0.0176, 0.6401, 0.9641], ["S", "8e", 0.0933, 0.0957, 0.2388], ["S", "8e", 0.1912, 0.797, 0.3044]]}}, "measured": ["Measured at an unlisted temperature: a = 12.673 Å and c = 6.128 Å (Chen et al., Inorganic Chemistry, 2013; COD 4335589). The relaxed volume is 3.0% larger. In the measured cell, the relaxed fractional coordinates put every atom within 0.06 Å of its measured place."], "notes_on_the_results": {"notes": ["Relaxed Pb₄Ga₄GeS₁₂: space group P-42_1c, 42 atoms in the primitive cell, 24.13 Å³ per atom, 5.13 g/cm³", "Neighbours: Pb has 5 S at 2.83 to 3.21 Å [2 more S at 3.47 to 3.50 Å]. Ga has 4 S (1 at 2.27, 1 at 2.28 and 2 at 2.29 Å) [GaS₄ tetrahedron, angles 105 to 115°]. Ge has 4 S at 2.23 Å [GeS₄ tetrahedron, angles 100 to 114°]. S1 has 1 Ga at 2.28 Å and 3 Pb (1 at 2.83, 1 at 2.86 and 1 at 3.12 Å). S2 has 1 Ge at 2.23 Å, 1 Ga at 2.27 Å (Ge–S–Ga 105°) and 1 Pb at 3.21 Å. S3 has 2 Ga at 2.29 Å (109° apart) and 1 Pb at 2.96 Å. The shortest Pb–Ga distance is 3.53 Å, Ga–Ge 3.57 Å and Ga–Ga 3.74 Å.", "Formation energy: −0.724 eV per atom, from fcc Pb (space group Fm-3m), α-Ga (space group Cmce), Ge (space group Fd-3m) and orthorhombic S₈ (space group Fddd).", "Magnetism: no moments survive from a start with parallel spins.", "Band gap (r²SCAN-L): 2.50 eV, indirect, from M to A. The least direct gap is 2.63 eV, at A. Spin–orbit coupling, which is left out, may narrow this gap. In our tests on 186 insulators with lead, pooled over methods from PBE and r²SCAN to hybrids and G₀W₀, it took 0.3 eV off the gap in the median, and up to 1.4."]}, "run_times": {"this_calculation": ["The learned potential PET-MAD, first guess at the structure, which DFT may not use (42 atoms): 26 s on 4 vCPUs (AMD EPYC).", "VASP, r²SCAN-L single point, 2 runs (42 atoms): 17 min (4 k-points, spin-polarised, light settings) and 22 min (24 k-points) on 16 vCPUs (AMD EPYC).", "The learned potential PET-OMat, finite-difference Hessian to precondition DFT's relaxation (42 atoms): 11 s on 4 vCPUs (Intel Xeon).", "VASP, r²SCAN-L relaxation (42 atoms, 4 k-points, 4 steps): 32 min on 16 vCPUs (AMD EPYC).", "VASP, r²SCAN-L single point with band energies (42 atoms, 12 k-points, bands at 59 k-points): 76 min on 16 vCPUs (AMD EPYC).", "Together these used 39 vCPU-hours."]}}